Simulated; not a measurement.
{"formula": "Al2TiO5", "space_group": "Cmcm", "property": "point defect", "of": {"defect": "Nb on Ti's site"}, "method": {"name": "r²SCAN supercell at one k-point, searched from several starting structures in PBEsol, relaxed in VASP, given its energies by single points in our DFT code, corrected for its size, and set against HSE06's band edges", "program": "VASP 6.6.1 for the supercells' structures, with our DFT code for their energies, our DFT code for the band edges and the permittivity, and pydefect 0.10.1 for the correction", "known_error": "Twenty donors' levels were 0.15 eV from measured ones on average, but the seven deeper than 0.1 eV were 0.4 off and the worst 1.4; formation energies were 0.5 eV off for Schottky and Frenkel pairs, nearly all in halides, and a like calculation of neutral oxygen vacancies was 0.8 eV off. All those tests but the oxygen vacancies' had VASP's energies for the supercells, and not our DFT code's. The cells weren't relaxed again in our DFT code, which would usually change the energies only slightly."}, "notes": ["Charges from +1 to −1 were calculated, in a supercell of 96 atoms whose images lie 10.0 Å apart. There, at one mean-value k-point, away from Γ, VASP relaxed eight defect structures with PBEsol, and then, with r²SCAN, the best at each charge that the defect held. A relaxation stops, often at its first step in the second functional, once it is predicted to gain under 4 meV more in the first or 8 meV in the second, and that gain is counted. One that runs out of steps may have up to 50 meV left. The size correction (after Kumagai and Oba) uses a static permittivity of 9 to 24 by axis.", "Where Nb has a partly filled d or f shell, its levels are less sure, since r²SCAN misplaces such a shell.", "Only the nearest neighbours are listed, so longer bonds may be left out. In such a compound of Ti, HSE06's gap may be too wide as well as too narrow, and the levels' depths err with it. The edges' error also passes into the formation energies of charged states, and of those with a shallow or localised carrier.", "The remaining notes are on the crystal's structure and ground state.", "In a wide-gap oxide of Ti, V, Nb, Ta, Mo or W, the gap in r²SCAN is typically 0 to 15% below the measured edge of absorption, by our tests."], "caution": "Some of these results are doubtful; see the notes after them.", "values": {"host_band_gap_eV": 4.75, "stable_charges": [1, 0], "further_charges_may_be_stable": true, "transition_levels": [{"charges": "+1/0", "above_valence_band_eV": null, "below_conduction_band_eV": null}], "formation_energy_with_fermi_level_at_valence_band_top_eV": {"+1": -3.02, "0": null}, "formation_energy_with_fermi_level_in_mid_gap_eV": -0.64, "growth_for_these_energies": {"favours_the_defect": "most", "chemical_potentials_from_elements_at_0_K_eV": {"Nb": -0.77, "Ti": -2.18}, "in_equilibrium_with": ["the phases into which the crystal would decompose, in its place", "solid Al₂O₃ from the Materials Project", "solid Ti₁₅NbO₃₂ from the Materials Project"]}, "unpaired_electrons": {"+1": 0, "0": 1}}, "structure": {"cell": {"a": 3.592, "b": 9.347, "c": 9.671}, "sites": [["Al", "8f", 0, 0.1405, 0.0557], ["Ti", "4c", 0, 0.8159, 0.25], ["O", "4c", 0, 0.2359, 0.25], ["O", "8f", 0, 0.0445, 0.617], ["O", "8f", 0, 0.3125, 0.5665]], "relaxed_in": "r²SCAN", "starting_structure": "a calculated one from the Materials Project"}, "ground_state": {"method": "r²SCAN", "program": "our DFT code", "energy_above_hull_meV_per_atom": 23, "magnetic_order": "none"}, "notes_on_the_results": {"notes": ["Aligned by the mean electrostatic potential, HSE06's valence-band top lies 0.76 eV below r²SCAN's, and its conduction-band bottom 0.54 eV above r²SCAN's, whose gap is 3.45 eV with the supercell's settings. Unless it is said below, a deep level stays put while those edges move, so its depth changes by that edge's shift.", "The formation energies and levels are from single points in our DFT code with r²SCAN, at the same k-point, on the structures that VASP relaxed: the perfect cell's and the defect's at charges of +1, 0 and −1, and also as the trapped electron distorts it. The elements' energies are our DFT code's too, as the chemical potentials are. The structures, the spins, the orbitals that decide which states count and the relaxation that follows a capture are VASP's. So are r²SCAN's own gap and band edges above.", "It isn't known whether the defect can turn negative.", "At a charge of +1, it has 6 O at 1.89 to 2.14 Å, where Ti had 6 O at 1.83 to 2.14 Å. At a charge of 0 the defect has the localised electron. 77% of its orbital is on one Nb. The Nb's 6 bonds to O, of 1.89 to 2.14 Å, lengthen by between 0.02 and 0.08 Å.", "These energies put the crystal 23 meV per atom above its competing phases of other formulas, which is within the functional's error, so it is taken as level with them, which narrows the chemical potentials' range or fixes them.", "The following capture's numbers are only for information, and aren't settled, since the energy of one of its two charges isn't. At a charge of 0 the defect can capture a hole from the valence-band top, which frees 3.83 eV. The atoms then move, by 1.0 amu^½ Å in mass-weighted distance, and give 0.90 eV to phonons, so the emission peaks at 2.93 eV. Of that relaxation, 0.37 eV is the correction for the cell's size, mostly for the ions' polarisation beyond it. The motion and its forces are only those within the cell. By the forces that set off that motion, the phonons' mean energy is 96 meV, and so the Huang–Rhys factor is 9.4. That makes the band 0.69 eV wide at half its height in the cold, and 0.71 eV at 300 K. The two states' parabolas cross 2.4 eV up, which is the classical barrier to capture without light. Any error in HSE06's gap passes into these energies.", "At a charge of 0 the electron settles deeply on Nb, whose empty d levels r²SCAN may put far too low, so that charge's energy and levels aren't settled.", "These numbers aren't settled, and are only for information. With the Fermi level at the valence-band top, the formation energy came out at 0.81 eV at a charge of 0. A localised carrier's energy is from an orbital of the distorted cell without it, and moves with its band edge from r²SCAN to HSE06. Counted from the valence-band top, the runs put the level (+1/0) at 3.83 eV.", "O₂ is taken as no richer than at 1000 K and 1 bar, and all else is at 0 K. With the Fermi level less than 3.02 eV above the valence-band top its energy is below zero, so it would form until it had pushed the Fermi level back."]}, "run_times": {"this_property": ["Our DFT code, r²SCAN single point, 6 runs: from 15 s (16 atoms, 80 k-points) to 78 s (96 atoms, 1 k-point, spin-polarised) on 4 vCPUs (Intel Xeon), summing to 5.2 min.", "Our DFT code, HSE06 single point with band energies (16 atoms, 48 k-points, bands at 3 k-points): 32 s on 16 vCPUs (AMD EPYC).", "Our DFT code, r²SCAN single point with band energies, 2 runs (16 atoms, 108 k-points): 4 s (bands at 4 k-points) and 15 s (bands at 16 k-points) on 4 vCPUs.", "Our DFT code, r²SCAN DFPT Γ-point phonons, permittivity and Born charges with their ground state (16 atoms, 80 k-points, further k-points of its own for the field's response): 14 s on 16 vCPUs (AMD EPYC).", "pydefect, finite-size charge corrections, 16 runs: 2 to 5 s each on 4 vCPUs, summing to 46 s.", "Its runs, timed or not, include those on the perfect crystal, and any on an element, but not those behind its hull of competing phases."]}}